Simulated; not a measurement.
{"fragment": "NH3", "formula": "H3N", "face": "MnP-type RhSi(011)", "about": "Part of a network of reactions for the thermal atomic layer deposition of RhSi on itself. The slab was cut from the crystal at rev-vdW-DF2's lattice (a = 5.570, b = 3.107, c = 6.393 Å), and is 7.0 Å thick, with its lowest 50% of atoms held and Si outermost. In rev-vdW-DF2 it had the lowest surface energy of 38 endings of 9 low-index faces that aren't polar, each in its smallest cell, at chemical potentials midway between those of the film's equilibria with its two neighbouring solids. In rev-vdW-DF2's tests of this slab with Cl, CO and an adatom, a finer k-mesh than the energies' moved an energy of adsorption by up to 0.02 eV (1.2%), and more held layers by 0.05 eV (3.8%), where the percentages are of those energies' mean size. The film is taken to be this form of the crystal, though it may grow in another, or be amorphous.", "method": "Plane-wave PAW DFT. rev-vdW-DF2 made the structures and vibrations, from starts that learned potentials proposed, and r²SCAN+rVV10, optB88-vdW and RPBE are single points on those structures. optB88-vdW is close kin to rev-vdW-DF2, so their agreement shows little, and RPBE has no dispersion, so it binds large fragments too weakly. A star marks what is adsorbed. Each fragment is alone in its cell on a clean face, where a film that grows is crowded and rough. Energies are electronic, with no zero-point energy unless they say so. The slab is Rh48Si48, with its lowest 48 atoms held, in a cell of 1.58 nm² by 22.5 Å, with a dipole correction. Its k-mesh is 2×2 shifted for structures and 2×2 shifted for energies, which are extrapolated from a Gaussian smearing of 0.2 eV. Each energy had a search for lower electronic states. rev-vdW-DF2's also tested for a magnet, and the other methods have spin only where it found one. Free molecules and solids were relaxed in rev-vdW-DF2 too, in cells and meshes of their own, and each method has one cutoff for them and the slab. Atoms count as bonded within 1.22 times the sum of their covalent radii plus 0.1 Å, and hollows of different stacking aren't told apart. Wavenumbers are with the slab held still, so by the reduced mass the stretch of a bond to one of its atoms is too low, by up to about half where that atom is much the lighter.", "search": "The learned potential PET-MAD relaxed 32 starts, which were made by docking it at random sites. It then tried 16 changes to the lowest. Another learned potential relaxed 96 more starts. DFT relaxed 2 of the proposed structures.", "known_errors": ["Against 9 binding energies of H, O and small molecules on Ru, Rh and Ir, derived from measurements, the mean absolute error was 0.33 eV (29% of the mean size) in rev-vdW-DF2, 0.49 (43%) in r²SCAN+rVV10, 0.33 (29%) in optB88-vdW and 0.29 (25%) in RPBE. In rev-vdW-DF2, all of them were too strong. RPBE's error is mostly that of NH₃ and two alkanes, which it binds too weakly or not at all. In rev-vdW-DF2, 7 differences between them of over 0.2 eV (0.61 on average) were 25% off, and 100% had the right sign. So rev-vdW-DF2 missed our pass mark (0.2 eV and 25%, with differences under 50% off and 85% right in sign). Trends between faces are barely tested. No measured case had a halogen, a precursor or a large ligand, or was on Mo or a compound.", "A random 75 early fragments were searched again, about three times as hard and from another seed. In rev-vdW-DF2 that found a state over 0.1 eV lower (3% of a mean formation energy) in 6 of them, by at most 0.8 eV. The larger ones among them had had about 50 to 65 starts on PET-MAD, where later ones have 112."], "adsorption_energy_eV": {"reaction": "NH3(g) → NH3*", "rev-vdW-DF2": -1.16, "r²SCAN+rVV10": -1.31, "optB88-vdW": -1.14, "RPBE": -0.73, "range": "0.58 eV, 53% of their mean size (0.17 eV without RPBE)", "signs": "agree"}, "desorption": {"about": "Whole, by detailed balance with an ideal gas, assuming that every collision sticks with no barrier, on 15 sites a nm². It may react sooner. The adsorbate's atoms vibrate harmonically on a rigid slab, with imaginary modes and those under 50 cm⁻¹ raised to that, which understates the entropy of what is loosely bound.", "°C": [200, 300, 400], "rev-vdW-DF2_zero_point_change_on_adsorbing_eV": 0.11, "free_energy_of_adsorption_at_10_Pa_eV": {"rev-vdW-DF2": [-0.01, 0.21, 0.43], "r²SCAN+rVV10": [-0.16, 0.06, 0.28], "optB88-vdW": [0.01, 0.23, 0.45], "RPBE": [0.42, 0.64, 0.86]}, "log10_rate_constant_per_s": {"rev-vdW-DF2": [4.2, 6.1, 7.4], "r²SCAN+rVV10": [2.6, 4.8, 6.3], "optB88-vdW": [4.4, 6.3, 7.6], "RPBE": [8.7, 9.9, 10.6], "range": [6.1, 5.1, 4.3], "range_without_RPBE": [1.8, 1.5, 1.3]}}, "in_rev-vdW-DF2": {"bonded": "N to 1 Si", "bonds_to_the_slab_Å": {"N1–Si(s)": [1.98]}, "own_bonds_Å": {"N1–H2": 1.03, "N1–H3": 1.03, "N1–H4": 1.03}, "bader_charge_e": 0.01, "bader_charges_e": {"N1": -1.21, "H2": 0.41, "H3": 0.4, "H4": 0.41}, "work_function_eV": {"clean": 4.84, "with_it": 4.08}, "largest_move_of_a_slab_atom_Å": 0.08, "wavenumbers_cm-1": "84 89 120 349 686 700 1234 1565 1568 3270 3385 3404", "structure_Å": "N1 0.00 0.00 1.99; H2 0.18 0.91 2.44; H3 -0.76 -0.48 2.49; H4 0.85 -0.57 2.05; Si(s) -0.42 0.22 0.07"}, "run_times": ["a search for a fragment's poses with the learned potential PET-MAD (100 atoms): 235 s on 16 vCPUs (Intel Xeon).", "relaxations with a learned potential, and not DFT (100 atoms): 9 s on one shared H100.", "rev-vdW-DF2 relaxation of a slab, 3 runs (96 to 100 atoms): 34 to 140 s each on 16 vCPUs (AMD EPYC).", "rev-vdW-DF2 single point on a slab, with a search for lower electronic states, 3 runs (96 to 100 atoms): 20 to 224 s each on 16 vCPUs (AMD EPYC).", "r²SCAN+rVV10 single point on a slab, with a search for lower electronic states, 2 runs (96 to 100 atoms): 98 to 131 s each on 16 vCPUs (AMD EPYC).", "optB88-vdW single point on a slab, with a search for lower electronic states, 2 runs (96 to 100 atoms): 34 to 42 s each on 16 vCPUs (AMD EPYC, Intel Xeon).", "RPBE single point on a slab, with a search for lower electronic states, 2 runs (96 to 100 atoms): 19 to 25 s each on 16 vCPUs (AMD EPYC).", "rev-vdW-DF2 force constants of an adsorbate by finite differences in the DFT code (100 atoms): 411 s on 16 vCPUs (AMD EPYC)."]}